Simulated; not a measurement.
{"formula": "C5H8Cu2N4", "space_group": "Pna2_1", "property": "electric field gradients and quadrupole couplings", "method": {"name": "r²SCAN+rVV10", "program": "dft", "known_error": "In our tests on 74 crystals, 83 quadrupole couplings of various elements lay typically 10% from the measured ones, and within 25% four times in five, though small ones can be far off."}, "notes": ["The gradients are for atoms at rest. Vzz is the tensor's principal value of largest size. A coupling is the size of eQVzz/h, for the isotope's tabulated quadrupole moment Q (Stone, IAEA, INDC(NDS)-0833, 2021). A site's number counts its element's sites in the structure's order.", "Our tests had no ²H, and no ¹⁴N in a molecule. Where water or a CH₃, NH₃ or NH₄ group turns, a measured coupling is an average, and can be far smaller.", "The remaining notes are on the crystal's structure and ground state.", "The gap in r²SCAN+rVV10 is typically 20 to 30% too narrow, by our tests."], "caution": "Some of these results are doubtful; see the notes after them.", "structure": {"cell": {"a": 13.246, "b": 7.138, "c": 8.175}, "sites": [["Cu", "4a", 0.0589, 0.1521, 0], ["Cu", "4a", 0.0731, 0.6446, 0.3868], ["C", "4a", 0.0095, 0.4294, 0.0723], ["C", "4a", 0.0176, 0.9125, 0.3065], ["C", "4a", 0.1676, 0.6976, 0.8579], ["C", "4a", 0.1818, 0.1865, 0.538], ["C", "4a", 0.2119, 0.6681, 0.4284], ["N", "4a", 0.037, 1.004, 0.1917], ["N", "4a", 0.0393, 0.5104, 0.1873], ["N", "4a", 0.202, 0.1737, 0.9602], ["N", "4a", 0.2106, 0.7432, 0.0211], ["H", "4a", 0.0899, 0.746, 0.853], ["H", "4a", 0.1387, 0.253, 0.4405], ["H", "4a", 0.1539, 0.2304, 0.6568], ["H", "4a", 0.1704, 0.5464, 0.8416], ["H", "4a", 0.177, 0.0349, 0.5261], ["H", "4a", 0.1672, 0.6801, 0.11], ["H", "4a", 0.2129, 0.7674, 0.7652], ["H", "4a", 0.2041, 0.8852, 0.0389]], "relaxed_in": "r²SCAN+rVV10", "starting_structure": "a measured one from the Crystallography Open Database"}, "values": {"sites": {"Cu1": {"Vzz_1e21_V_per_m2": 8.88, "asymmetry": 0.1, "Vzz_axis": "at 82° to its shortest bond (to N)", "isotope": "63Cu", "quadrupole_coupling_size_MHz": 47.2, "highest_NQR_line_MHz": 23.6}, "Cu2": {"Vzz_1e21_V_per_m2": 7.79, "asymmetry": 0.52, "Vzz_axis": "at 82° to its shortest bond (to C)", "isotope": "63Cu", "quadrupole_coupling_size_MHz": 41.4, "highest_NQR_line_MHz": 21.6}, "C1": {"Vzz_1e21_V_per_m2": -5.81, "asymmetry": 0.11}, "C2": {"Vzz_1e21_V_per_m2": -5.61, "asymmetry": 0.06}, "C3": {"Vzz_1e21_V_per_m2": 4.15, "asymmetry": 0.06}, "C4": {"Vzz_1e21_V_per_m2": 4.23, "asymmetry": 0.06}, "C5": {"Vzz_1e21_V_per_m2": -6.32, "asymmetry": 0.07}, "N1": {"Vzz_1e21_V_per_m2": -5.74, "asymmetry": 0.22, "isotope": "14N", "quadrupole_coupling_size_MHz": 2.84, "highest_NQR_line_MHz": 2.29}, "N2": {"Vzz_1e21_V_per_m2": -5.75, "asymmetry": 0.19, "isotope": "14N", "quadrupole_coupling_size_MHz": 2.84, "highest_NQR_line_MHz": 2.27}, "N3": {"Vzz_1e21_V_per_m2": -5.85, "asymmetry": 0.13, "isotope": "14N", "quadrupole_coupling_size_MHz": 2.89, "highest_NQR_line_MHz": 2.26}, "N4": {"Vzz_1e21_V_per_m2": 1.49, "asymmetry": 0.97, "isotope": "14N", "quadrupole_coupling_size_MHz": 0.739, "highest_NQR_line_MHz": 0.734}, "H1": {"Vzz_1e21_V_per_m2": 2.73, "asymmetry": 0.08, "isotope": "2H", "quadrupole_coupling_size_MHz": 0.189, "highest_NQR_line_MHz": 0.146}, "H2": {"Vzz_1e21_V_per_m2": 2.72, "asymmetry": 0.09, "isotope": "2H", "quadrupole_coupling_size_MHz": 0.188, "highest_NQR_line_MHz": 0.145}, "H3": {"Vzz_1e21_V_per_m2": 2.75, "asymmetry": 0.08, "isotope": "2H", "quadrupole_coupling_size_MHz": 0.19, "highest_NQR_line_MHz": 0.146}, "H4": {"Vzz_1e21_V_per_m2": 2.75, "asymmetry": 0.08, "isotope": "2H", "quadrupole_coupling_size_MHz": 0.19, "highest_NQR_line_MHz": 0.146}, "H5": {"Vzz_1e21_V_per_m2": 2.72, "asymmetry": 0.08, "isotope": "2H", "quadrupole_coupling_size_MHz": 0.188, "highest_NQR_line_MHz": 0.145}, "H6": {"Vzz_1e21_V_per_m2": 2.89, "asymmetry": 0.02, "isotope": "2H", "quadrupole_coupling_size_MHz": 0.2, "highest_NQR_line_MHz": 0.151}, "H7": {"Vzz_1e21_V_per_m2": 2.75, "asymmetry": 0.08, "isotope": "2H", "quadrupole_coupling_size_MHz": 0.19, "highest_NQR_line_MHz": 0.146}, "H8": {"Vzz_1e21_V_per_m2": 2.95, "asymmetry": 0.03, "isotope": "2H", "quadrupole_coupling_size_MHz": 0.204, "highest_NQR_line_MHz": 0.155}}}, "ground_state": {"method": "r²SCAN+rVV10", "program": "dft", "energy_above_hull_meV_per_atom": 208, "magnetic_order": "none"}, "notes_on_the_results": {"notes": ["By Löwdin's projections, Cu1's d orbitals hold 9.63 electrons, and dxy + dx²−y² − (dxz + dyz)/2 − dz² is 0.00, with z along the axis of Vzz; Cu2's d orbitals hold 9.60 electrons, and dxy + dx²−y² − (dxz + dyz)/2 − dz² is −0.03, with z along the axis of Vzz. These counts move charge from anions to cations, so they compare only between sites with like neighbours, and to about 0.03 electron. A positive imbalance makes Vzz more positive, but uneven p orbitals, which aren't counted, often outweigh it.", "Where the asymmetry is near 1, Vzz's sign and axis say little.", "The remaining notes are on the crystal's structure and ground state.", "Its volume ends 6% smaller than in the measured structure from which it began."]}, "run_times": {"this_property": ["r²SCAN+rVV10 single point with electric field gradients (76 atoms, 48 k-points): 52 s on 16 vCPUs (AMD EPYC).", "r²SCAN+rVV10 single point (76 atoms, 48 k-points): 77 s on 16 vCPUs (AMD EPYC).", "Together these used 34 vCPU-minutes."]}}